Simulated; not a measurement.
{"formula": "Sr2Sb2O2Se3", "space_group": "C2/m", "property": "Seebeck coefficient against doping and temperature", "of": {"carriers": "electrons"}, "method": {"name": "Boltzmann equation at a constant relaxation time, on HSE06's bands with spin–orbit coupling, as our own script fitted them to its levels and r²SCAN's", "program": "The DFT code and BoltzTraP2 26.3.1", "known_error": "In our tests on 16 doped crystals with gaps under 1 eV in r²SCAN, it missed 66 measured coefficients by 20 μV/K in the median, and nine in ten by under 70."}, "notes": ["BoltzTraP2 interpolated the bands from 519 k-points that symmetry leaves distinct, and misses further points near the edges by about 1 meV.", "Each mass is that of one parabolic band with as many electrons and the same conductivity or Seebeck coefficient.", "While one sign of carrier conducts, the coefficient depends on how the relaxation time changes with energy, and not on its length. The second set of values has scattering in proportion to the density of states, which in doped crystals missed measurements by more, nearly always falling short, and sometimes had the wrong sign.", "The highest power factor is sought among the dopings of 10¹⁷ to 10²¹ per cm³ that give the coefficient the carriers' own sign, and leave the Fermi level within 0.5 eV of the gap.", "Doping only moves the Fermi level in the static crystal's bands, which is crude at 10²¹ per cm³. Phonon drag and polarons are left out, and whether the crystal can be so doped or so heated isn't calculated.", "The remaining notes are on the crystal's structure and ground state.", "A measured crystal that otherwise matches it is reported with a distortion to a lower symmetry, which the calculated one lacks."], "caution": "Some of these results are doubtful; see the notes after them.", "structure": {"cell": {"a": 13.394, "b": 4.036, "c": 9.561, "beta": 123.43}, "sites": [["Sr", "4i", 0.1021, 0, 0.3938], ["Sb", "4i", 0.3082, 0, 0.8553], ["O", "4i", 0.3137, 0, 0.6547], ["Se", "2a", 0, 0, 0], ["Se", "4i", 0.3686, 0, 0.2966]], "relaxed_in": "r²SCAN", "starting_structure": "a calculated one from the Alexandria database"}, "values": {"net_doping_per_cm3": [1e+18, 1e+19, 1e+20, 1e+21], "seebeck_coefficient_microvolt_per_K": {"300 K": [-471, -281, -126, -35], "600 K": [-587, -391, -207, -72], "900 K": [-643, -453, -262, -103]}, "seebeck_coefficient_with_scattering_by_density_of_states_microvolt_per_K": {"300 K": [-380, -193, -70, 0], "600 K": [-496, -301, -129, -15], "900 K": [-547, -365, -179, -36]}, "seebeck_coefficient_by_axis_microvolt_per_K": {"best conducting": {"300 K": [-474, -284, -127, -29], "600 K": [-584, -387, -202, -59], "900 K": [-638, -444, -251, -88]}, "second": {"300 K": [-466, -276, -127, -46], "600 K": [-597, -401, -221, -96], "900 K": [-657, -476, -286, -130]}, "third": {"300 K": [-422, -230, -100, -56], "600 K": [-578, -384, -224, -103], "900 K": [-637, -479, -295, -137]}}, "conductivity_over_relaxation_time_1e18_per_ohm_m_s": {"300 K": [0.085, 0.84, 8.1, 57], "600 K": [0.077, 0.76, 7.3, 53], "900 K": [0.067, 0.66, 6.4, 48]}, "conductivity_over_relaxation_time_by_axis_1e18_per_ohm_m_s": {"best conducting": {"300 K": [0.19, 1.9, 18, 120], "600 K": [0.17, 1.7, 16, 110], "900 K": [0.14, 1.4, 14, 94]}, "second": {"300 K": [0.063, 0.62, 5.7, 51], "600 K": [0.057, 0.57, 5.5, 50], "900 K": [0.054, 0.53, 5.3, 48]}, "third": {"300 K": [0.0046, 0.043, 0.25, 3.0], "600 K": [0.0031, 0.031, 0.27, 2.8], "900 K": [0.0029, 0.028, 0.27, 2.7]}}, "undoped_seebeck_coefficient_microvolt_per_K": {"600 K": -56, "900 K": 0}, "undoped_seebeck_coefficient_with_scattering_by_density_of_states_microvolt_per_K": {"600 K": 354, "900 K": 289}, "undoped_seebeck_coefficient_by_axis_microvolt_per_K": {"best conducting": {"600 K": -552, "900 K": -314}, "second": {"600 K": 450, "900 K": 310}, "third": {"600 K": 772, "900 K": 554}}, "undoped_conductivity_over_relaxation_time_1e18_per_ohm_m_s": {"600 K": 0.00012, "900 K": 0.0087}, "undoped_conductivity_over_relaxation_time_by_axis_1e18_per_ohm_m_s": {"best conducting": {"600 K": 0.00018, "900 K": 0.013}, "second": {"600 K": 0.00015, "900 K": 0.012}, "third": {"600 K": 1.6e-05, "900 K": 0.0012}}, "undoped_carriers_of_each_sign_per_cm3": {"600 K": 770000000000000.0, "900 K": 6.3e+16}, "fermi_level_above_the_conduction_band_bottom_eV": {"300 K": [-0.07, 0.0, 0.09, 0.29], "600 K": [-0.21, -0.09, 0.05, 0.28], "900 K": [-0.38, -0.2, -0.01, 0.25]}, "conductivity_mass_in_electron_masses": {"300 K": [0.33, 0.33, 0.35, 0.49], "600 K": [0.37, 0.37, 0.39, 0.53], "900 K": [0.42, 0.43, 0.44, 0.58]}, "seebeck_mass_in_electron_masses": {"300 K": [0.84, 0.87, 1.0, 1.2], "600 K": [1.0, 1.0, 1.1, 1.2], "900 K": [1.1, 1.1, 1.2, 1.2]}, "highest_power_factor_over_relaxation_time_1e10_W_per_m_K2_s": {"300 K": 13, "600 K": 36, "900 K": 58}, "doping_at_that_power_factor_per_cm3": {"300 K": 1e+20, "600 K": 3e+20, "900 K": 4e+20}, "seebeck_coefficient_at_that_power_factor_microvolt_per_K": {"300 K": -120, "600 K": -137, "900 K": -154}, "gap_of_these_bands_eV": 1.12}, "ground_state": {"method": "r²SCAN", "program": "dft", "energy_above_hull_meV_per_atom": 0, "magnetic_order": "none"}, "notes_on_the_results": {"notes": ["The bands are r²SCAN's, corrected by a fit to HSE06's own levels at 41 k-points. Near the edges the fit misses a point that is left out of it by about 2 meV, on average.", "The bands have a gap of 1.12 eV, against a gap of 0.88 eV in r²SCAN with spin–orbit coupling.", "Within 0.3 eV of their bottom, the conduction bands have minima at Γ (one valley) and at a point near k = (0.99, 0.32, 0.01) (2 valleys, 0.15 eV higher). Here k is in the reciprocal axes of the conventional cell. Valleys with a barrier of under 15 meV between them count as one.", "At 900 K and light doping, the undoped crystal's own electrons and holes shrink the second set's values, which then hang on the gap.", "The undoped values hang on the gap, and the coefficient above all on the assumption that electrons and holes have the same relaxation time. At 600 K the two sets disagree even in its sign, so the bands alone don't settle it. At 600 and 900 K they hold only for a perfect crystal, since a real one's defects can outnumber so few carriers. At 600 K the coefficient can be tens of μV/K off, since the sums count no state over 18 kT from the Fermi level. At 300 K the gap is too wide for the sums to give them.", "The values without an axis are for grains of all orientations side by side. In so low a symmetry the axes are the conductivity's principal ones, which are found anew at each doping and temperature. It can conduct under 5% as well along the third as it does at best, so the coefficient there is of little use, and a few carriers of the other sign can set it.", "The remaining notes are on the crystal's structure and ground state.", "Without spin–orbit coupling, a narrow gap in r²SCAN of a compound of Sb, Te, Hg or Tl can be too wide as well as too narrow."]}, "run_times": {"this_property": ["r²SCAN+SOC single point with band energies, 8 runs (9 atoms, 108 k-points): from 12 s (bands at 4 k-points) to 70 s (bands at 128 k-points) on 16 vCPUs, summing to 3.7 min.", "Gaussian-process model of a hybrid's correction to the bands, 3 runs: 1 s each on 4 vCPUs (Intel Xeon), summing to 3 s.", "HSE06+SOC single point with band energies, 2 runs (9 atoms, 24 k-points, light settings): 70 s (bands at 12 k-points) and 77 s (bands at 18 k-points) on 16 vCPUs (AMD EPYC).", "BoltzTraP2, band interpolation and Boltzmann transport (9 atoms, 4 bands, 519 irreducible k-points): 4 s on 4 vCPUs (Intel Xeon).", "BoltzTraP2, band interpolation and search for valleys (9 atoms, 4 bands, 519 irreducible k-points): 4 s on 4 vCPUs (Intel Xeon).", "Together these used 1.7 vCPU-hours."]}}